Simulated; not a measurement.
{"formula": "GaAlP2", "space_group": "R3m", "property": "electric field gradients and quadrupole couplings", "method": {"name": "r²SCAN", "program": "dft", "known_error": "In our tests on 74 crystals, 83 quadrupole couplings of various elements lay typically 10% from the measured ones, and within 25% four times in five, though small ones can be far off."}, "notes": ["The gradients are for atoms at rest. Vzz is the tensor's principal value of largest size. A coupling is the size of eQVzz/h, for the isotope's tabulated quadrupole moment Q (Stone, IAEA, INDC(NDS)-0833, 2021). A site's number counts its element's sites in the structure's order.", "The remaining notes are on the crystal's structure and ground state.", "The gap in r²SCAN is typically 20 to 30% too narrow, by our tests."], "values": {"sites": {"Ga": {"Vzz_1e21_V_per_m2": 0.194, "asymmetry": 0.0, "isotope": "69Ga", "quadrupole_coupling_size_MHz": 0.804, "highest_NQR_line_MHz": 0.402}, "Al": {"Vzz_1e21_V_per_m2": 0.0}, "P1": {"Vzz_1e21_V_per_m2": 2.2, "asymmetry": 0.0}, "P2": {"Vzz_1e21_V_per_m2": -2.16, "asymmetry": 0.0}}}, "structure": {"cell": {"a": 3.866, "c": 18.936}, "sites": [["Ga", "3a", 0, 0, 0], ["Al", "3a", 0, 0, 0.4997], ["P", "3a", 0, 0, 0.125], ["P", "3a", 0, 0, 0.6249]], "relaxed_in": "r²SCAN", "starting_structure": "a guess, made by putting other elements into another crystal's structure, and relaxing or resizing it with learned potentials"}, "ground_state": {"method": "r²SCAN", "program": "dft", "energy_above_hull_meV_per_atom": 3, "magnetic_order": "none"}, "notes_on_the_results": {"notes": ["At Al, Vzz is under 0.005 in size, and is counted as zero."]}, "run_times": {"this_property": ["r²SCAN single point with electric field gradients (4 atoms, 500 k-points): 5 s on 4 vCPUs (Intel Xeon)."]}}